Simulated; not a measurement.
{"formula": "KCmSe2", "space_group": "R-3m", "property": "refractive index and optical absorption", "method": {"name": "r²SCAN+rVV10 by independent particles, moved to HSE06's gap, without excitons, local fields, phonons or spin–orbit coupling", "program": "dft", "known_error": "We have no test on magnets, and in our tests on 54 other crystals with direct gaps over 1.2 eV, it missed the refractive index measured below the gap by 3% on average."}, "notes": ["In a magnet one shift for all transitions is crude, and those within an ion's own shell, which colour many such crystals, are missing. If p, d or f levels of Cm form a band edge, spin–orbit coupling mixes them, which can brighten a weak or forbidden transition, though not one that parity forbids, and can shrink the spread between polarisations. r²SCAN+rVV10 misplaces the f levels of Cm, so the transitions from or to them are unreliable.", "The onsets share the error of HSE06's gap. We have no test on such magnets, and in our tests on four magnetic dioxides of actinides HSE06 missed the measured gap by 0.3 eV on average.", "The remaining notes are on the crystal's structure and ground state.", "Nearly all the compounds of Cm from which the hull is built are copies of like elements' compounds, so a missing competing phase is likelier than usual.", "The gap in r²SCAN+rVV10 is typically 20 to 30% too narrow, by our tests.", "With spin–orbit coupling a gap in r²SCAN+rVV10 is usually too narrow, so it needn't be nearer the real one than the gap without.", "r²SCAN+rVV10 can choose the wrong magnetic order, or give one to a crystal that really has none."], "caution": "Some of these results are doubtful; see the notes after them.", "structure": {"cell": {"a": 4.26, "c": 22.684}, "sites": [["K", "3a", 0, 0, 0], ["Cm", "3b", 0, 0, 0.5], ["Se", "6c", 0, 0, 0.2372]], "relaxed_in": "r²SCAN+rVV10", "starting_structure": "a guess, made by putting other elements into another crystal's structure, with its cell estimated from like compounds, by learned potentials and a fit to DFT's volumes"}, "values": {"refractive_index_at_long_wavelengths": 2.35, "electronic_permittivity": 5.53, "refractive_index_at_589_nm": 2.53, "refractive_index_at_589_nm_by_polarisation": {"across c": 2.6, "along c": 2.37}, "birefringence_at_long_wavelengths": 0.166, "birefringence_at_589_nm": 0.24, "abbe_number": 9.0, "onset_of_direct_absorption_at_1_per_μm_eV": 3.17, "onset_above_band_gap_eV": 0.4, "onset_of_direct_absorption_at_10_per_μm_eV": 3.34, "direct_absorption_at_589_nm_per_μm": 0, "efficiency_of_an_ideal_solar_cell_0.5_μm_thick_by_direct_absorption_percent": 2.7}, "ground_state": {"method": "r²SCAN+rVV10", "program": "dft", "energy_above_hull_meV_per_atom": 0, "magnetic_order": "antiferromagnetic"}, "notes_on_the_results": {"notes": ["Every transition is moved up by 0.45 eV, which makes the least direct gap 2.78 eV, as in HSE06. That is also its band gap, to within 0.02 eV.", "The transition across r²SCAN+rVV10's least direct gap is forbidden or nearly so: its Kane energy 2|p|²/m is under 0.01 eV. The first transition at that point whose mean Kane energy is 1 eV or more lies 0.58 eV higher.", "Direct absorption that is under 1 per μm, but can still matter in a thick piece, begins at the least direct gap of 2.78 eV.", "Some polarisation reaches 1 per μm at 3.14 eV, and at 3.25 eV all of them do, a spread of 0.11 eV. By axis, it is first reached at 3.17 eV across c and 3.16 eV along c.", "Up to 10 eV, the mean ε₂, smoothed by 0.1 eV, has peaks of 7.3 at 3.7 eV, 6.9 at 4.2 eV and 7.6 at 7.4 eV.", "Sunlight (AM1.5G) offers 3.3 mA/cm² above the band gap of 2.77 eV, of which a film 500 nm thick on a mirror, with no reflection at its front, absorbs 1.2. With only the radiative loss of a perfect absorber with that gap, a film's efficiency would be 2.7%.", "The order of its spins splits polarisations that the given structure makes alike, so the spread of the onsets is unsure, and the birefringence may owe something to that order.", "Spin–orbit coupling, which is left out, narrows the band gap by an estimated 0.15 eV, and may move the onsets by as much. The Abbe number would be lower, with the edge so near to blue light."]}, "run_times": {"this_property": ["HSE06 single point with band energies (16 atoms, 20 k-points, bands at 6 k-points, spin-polarised): 13 min on 16 vCPUs (Intel Xeon).", "PBEsol+U single point (16 atoms, 6 k-points, spin-polarised): 10 s on 4 vCPUs (Intel Xeon).", "HSE06 single point (16 atoms, 20 k-points, spin-polarised): 6.0 min on 16 vCPUs (Intel Xeon).", "r²SCAN+rVV10 single point with independent-particle optics, 2 runs (16 atoms, 128 k-points, spin-polarised): 84 s (1 k-point for the optics, 79 empty bands) and 31 min (132 empty bands, k·p interpolation between the k-points) on 16 vCPUs.", "Together these used 14 vCPU-hours."]}}